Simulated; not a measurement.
{"formula": "Ba3HfNb4O15", "space_group": "P4bm", "property": "relaxed structure and formation energy", "method": {"name": "r²SCAN", "program": "dft", "known_error": "On oxides and halides in our tests, it missed measured formation enthalpies by 0.07 eV per atom and volumes by 1% on average. Its competing phases and elements may have used any of our builds. Put on one zero, their energies agreed within 0.13 meV per atom in nine of ten, but about one magnetic run in fifty ended in another state."}, "notes": ["A learned potential took the relaxation's first steps, and DFT finished it. No distortion of lower symmetry was looked for, except any that an order of spins or orbitals brings, so the crystal may be unstable against one.", "The values with spin–orbit coupling rest on a further run, with no atom moved. All the others leave it out.", "The hull is built from a list of measured and predicted phases of these elements, in the same method. Most of those were relaxed by a learned potential and then loosely by DFT, which in a few left the potential's cell as it was.", "In our tests the cohesive energies of 22 transition metals missed by 0.4 eV per atom on average, and a compound carries its elements' errors in proportion.", "A label such as Ba1 counts that element's sites, in the structure's order.", "The formation energy is relative to bcc Ba, hcp Hf, bcc Nb and O₂ molecules.", "Our list of phases has no other structure of this formula, so none was compared.", "The relaxed crystal is itself among the listed phases, one from the Materials Project.", "The gap in r²SCAN is typically 20 to 30% too narrow, by our tests."], "structure": {"cell": {"a": 12.655, "c": 4.063}, "sites": [["Ba", "2a", 0, 0, 0], ["Ba", "4c", 0.168, 0.668, -0.0065], ["Hf", "2b", 0.5, 0, 0.4795], ["Nb", "8d", 0.0757, 0.2137, 0.5189], ["O", "2b", 0.5, 0, 0.9784], ["O", "4c", 0.2818, 0.7818, 0.4785], ["O", "8d", 0.0099, 0.6637, 0.4767], ["O", "8d", 0.0672, 0.8621, 0.479], ["O", "8d", 0.0804, 0.2058, 0.9762]], "relaxed_in": "r²SCAN", "before_relaxation": {"source": "a calculated one from the Materials Project", "space_group": "P4bm", "cell": {"a": 12.813, "c": 4.113}, "sites": [["Ba", "2a", 0, 0, 0], ["Ba", "4c", 0.1678, 0.6678, 0.0097], ["Hf", "2b", 0.5, 0, 0.4921], ["Nb", "8d", 0.0746, 0.2139, 0.5202], ["O", "2b", 0.5, 0, 0.9859], ["O", "4c", 0.283, 0.783, 0.4791], ["O", "8d", 0.0105, 0.6624, 0.4817], ["O", "8d", 0.0672, 0.8623, 0.4737], ["O", "8d", 0.079, 0.2053, 0.9768]]}}, "values": {"formation_energy_eV_per_atom": -3.216, "energy_above_hull_meV_per_atom": 25, "cohesive_energy_eV_per_atom": 6.73, "band_gap_eV": 2.67, "gap_is_direct": true, "least_direct_gap_eV": 2.67, "density_g_per_cm3": 6.14, "volume_Å3_per_atom": 14.14, "magnetic_order": "none", "formation_energy_with_spin_orbit_eV_per_atom": -3.216, "band_gap_with_spin_orbit_eV": 2.65, "least_direct_gap_with_spin_orbit_eV": 2.65, "dimensions_of_bonding": 3, "is_polar": true, "nearest_neighbours_Å": {"Nb–O": 1.86, "Hf–O": 2.03, "Ba–O": 2.75}, "neighbours": {"Ba1": "12 O (4 at 2.75, 4 at 2.80 and 4 at 2.87 Å) [BaO₁₂ cuboctahedron]", "Ba2": "15 O at 2.80 to 3.53 Å", "Hf": "6 O (1 at 2.03, 1 at 2.04 and 4 at 2.08 Å) [HfO₆ octahedron, angles 83 to 97°]", "Nb": "6 O at 1.86 to 2.21 Å [NbO₆ octahedron, uneven bonds, angles 82 to 99°]", "O1": "2 Hf at 2.03 and 2.04 Å (180° apart) and 2 Ba at 3.01 Å", "O2": "2 Nb at 2.01 Å (140° apart) and 2 Ba at 2.83 and 2.92 Å", "O3": "1 Nb at 1.90 Å, 1 Hf at 2.08 Å (Nb–O–Hf 141°) and 2 Ba at 2.80 and 2.90 Å", "O4": "2 Nb at 2.02 and 2.05 Å (170° apart) and 4 Ba (2 at 2.75 to 2.87 and 2 at 3.40 to 3.47 Å)", "O5": "2 Nb at 1.86 and 2.21 Å (173° apart) and 2 Ba at 2.80 and 3.22 Å"}, "shortest_distances_of_other_pairs_Å": {"Ba–Nb": 3.47, "Ba–Hf": 3.6, "Hf–Nb": 3.75, "Nb–Nb": 3.77}, "lowest_mixture_of_other_formulas": [{"formula": "BaNb2O6", "space_group": "P2_1/c", "share_of_atoms": 0.522, "formation_energy_eV_per_atom": -3.121, "structure_is_from": "the Materials Project"}, {"formula": "Ba5Nb4O15", "space_group": "P-3m1", "share_of_atoms": 0.348, "formation_energy_eV_per_atom": -3.21, "structure_is_from": "the Materials Project"}, {"formula": "HfO2", "space_group": "P2_1/c", "share_of_atoms": 0.13, "formation_energy_eV_per_atom": -3.802, "structure_is_from": "the Materials Project"}], "energy_above_that_mixture_meV_per_atom": 25}, "notes_on_the_results": {"notes": ["Through its 12 O, Ba1 shares faces with 6 Ba and 8 Nb, and corners with 8 Ba. Through its 15 O, Ba2 shares faces with 4 Ba, 2 Hf and 8 Nb, and corners with 9 Ba. Through its 6 O, Hf shares faces with 4 Ba, and corners with 2 Hf (Hf–O–Hf 180°) and 4 Nb. Through its 6 O, Nb shares faces with 6 Ba, and corners with 1 Hf and 5 Nb (Nb–O–Nb 140 to 173°).", "No moments survive from a start with parallel spins.", "The band gap is direct, at a point near k = (0.25, 0.08, 0). The valence bands are as high at Γ, to within 0.01 eV. Here k is in the reciprocal axes of the conventional cell."]}, "run_times": {"relaxation_and_ground_state": ["The learned potential PET-MAD, first guess at the structure, which DFT may not use (46 atoms): 13 s on 4 vCPUs (Intel Xeon).", "r²SCAN single point, 2 runs (46 atoms): 27 s (12 k-points) and 55 s (16 k-points, spin-polarised) on 4 vCPUs (AMD EPYC).", "r²SCAN single point (46 atoms, 81 k-points): 27 s on 16 vCPUs (AMD EPYC).", "r²SCAN relaxation (46 atoms, 16 k-points, 6 steps): 26 s on 16 vCPUs (AMD EPYC).", "r²SCAN single point with band energies, 2 runs (46 atoms, 16 k-points): 21 s (bands at 12 k-points) and 28 s (bands at 25 k-points) on 16 vCPUs.", "r²SCAN+SOC single point with band energies (46 atoms, 12 k-points, bands at 10 k-points): 76 s on 16 vCPUs (AMD EPYC).", "Together these used 54 vCPU-minutes."]}}